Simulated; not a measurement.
{"formula": "LiIn2PaSe4", "space_group": "P2/m", "property": "refractive index and optical absorption", "method": {"name": "r²SCAN+rVV10 by independent particles, moved to HSE06's gap, without excitons, local fields, phonons or spin–orbit coupling", "program": "dft", "known_error": "In our tests on 54 crystals with direct gaps over 1.2 eV, it missed the refractive index measured below the gap by 3% on average, while Abbe numbers were about a quarter too high, and absorption near the edge was often only half the measured."}, "notes": ["If p, d or f levels of Pa form a band edge, spin–orbit coupling mixes them, which can brighten a weak or forbidden transition, though not one that parity forbids, and can shrink the spread between polarisations. r²SCAN+rVV10 misplaces the f levels of Pa, so the transitions from or to them are unreliable.", "The onsets share the error of HSE06's gap. In our three tests on gaps that end in an empty f level, HSE06 without spin–orbit coupling lay 0 to 1.1 eV above the measured optical gap.", "Coordinates of k are in the reciprocal axes of the conventional cell.", "The remaining notes are on the crystal's structure and ground state.", "Few compounds of Pa have been made, so a missing competing phase is likelier than usual.", "The ground state's two gaps alone don't show whether spin–orbit coupling has inverted the bands.", "With spin–orbit coupling a gap in r²SCAN+rVV10 is usually too narrow, unless the bands are inverted, so it needn't be nearer the real one than the gap without."], "caution": "Some of these results are doubtful; see the notes after them.", "values": {"refractive_index_at_long_wavelengths": 3.05, "electronic_permittivity": 9.3, "refractive_index_at_589_nm": 3.65, "refractive_index_at_589_nm_by_polarisation": {"nearly perpendicular to the bc plane": 3.37, "along b": 3.59, "at 9° from c": 3.96}, "birefringence_at_long_wavelengths": 0.46, "birefringence_at_589_nm": 0.594, "abbe_number": null, "onset_of_direct_absorption_at_1_per_μm_eV": 1.71, "onset_above_band_gap_eV": 0.81, "onset_of_direct_absorption_at_10_per_μm_eV": 2.31, "direct_absorption_at_589_nm_per_μm": 5.4, "efficiency_of_an_ideal_solar_cell_0.5_μm_thick_by_direct_absorption_percent": 13.4}, "structure": {"cell": {"a": 6.746, "b": 4.158, "c": 7.951, "beta": 106.82}, "sites": [["Li", "1a", 0, 0, 0], ["In", "1f", 0, 0.5, 0.5], ["In", "1g", 0.5, 0, 0.5], ["Pa", "1e", 0.5, 0.5, 0], ["Se", "2m", 0.2651, 0, 0.7937], ["Se", "2n", 0.2524, 0.5, 0.2107]], "relaxed_in": "r²SCAN+rVV10", "starting_structure": "a calculated one from the Alexandria database"}, "ground_state": {"method": "r²SCAN+rVV10", "program": "dft", "energy_above_hull_meV_per_atom": 94, "magnetic_order": "none"}, "notes_on_the_results": {"notes": ["Every transition is moved up by 0.70 eV, which makes the least direct gap 1.42 eV, as in HSE06. The band gap in HSE06 is 0.91 eV, and without phonons nothing is absorbed between the two.", "The transition across r²SCAN+rVV10's least direct gap, at the zone-boundary point k = (0, 0, 0.5), is forbidden or nearly so: its Kane energy 2|p|²/m is under 0.01 eV. The first transition at that point whose mean Kane energy is 1 eV or more lies 2.12 eV higher.", "Some polarisation reaches 1 per μm at 1.63 eV, and at 1.79 eV all of them do, a spread of 0.16 eV. The first polarisation lies perpendicular to the ab plane and the last along a, 89° apart.", "Up to 8 eV, the mean ε₂, smoothed by 0.1 eV, has peaks of 14 at 4.2 eV and 13 at 5.5 eV.", "Light of 589 nm lies above the direct gap, so the index there is the real part of a complex one, which we haven't tested and which can change fast with the wavelength. The mean index rises by 0.1005 from 656 to 486 nm, for an Abbe number of 26.4, which doesn't count, since the crystal absorbs at or near those wavelengths.", "Sunlight (AM1.5G) offers 52.1 mA/cm² above the band gap of 0.91 eV, of which a film 500 nm thick on a mirror, with no reflection at its front, absorbs 24.2 by direct transitions. With only the radiative loss of a perfect absorber with that gap, a film's efficiency would be 13.4%. With so indirect a gap a real film also absorbs with a phonon's help, as silicon does, and could be far more efficient.", "Spin–orbit coupling, which is left out, narrows the least direct gap by 0.24 eV, and may move the onsets by as much. The absorption at 589 nm could then be much stronger.", "The remaining notes are on the crystal's structure and ground state.", "In r²SCAN+rVV10, a gap as narrow as this crystal's is often half the real one, or less."]}, "run_times": {"this_property": ["HSE06 single point with band energies (8 atoms, 72 k-points, bands at 8 k-points): 96 s on 16 vCPUs (AMD EPYC).", "HSE06 single point (8 atoms, 72 k-points): 1.8 min on 16 vCPUs (Intel Xeon).", "r²SCAN+rVV10 single point with independent-particle optics (8 atoms, 144 k-points, 104 bands, k·p interpolation between the k-points): 60 s on 4 vCPUs (Intel Xeon).", "r²SCAN+rVV10 single point with independent-particle optics (8 atoms, 144 k-points, 1 k-point for the optics, 25 empty bands): 38 s on 4 vCPUs (Intel Xeon).", "Together these used 61 vCPU-minutes."]}}